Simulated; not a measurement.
{"formula": "Y2MgSnO6", "space_group": "R3", "property": "effective masses", "method": {"name": "r²SCAN without spin–orbit coupling or phonons, as the bare bands' conductivity masses, averaged over each edge's carriers at 300 K", "program": "The DFT code and BoltzTraP2 26.3.1", "known_error": "We have no test on bands as narrow as its holes', whose masses depend strongly on the functional, and whose real carriers often hop as small polarons, while in our tests the electrons' masses of 12 semiconductors were 8% off HSE06's."}, "notes": ["A carrier's mass is the harmonic mean over directions.", "The distance to the next band is the least at one k-point, among the states within 0.1 eV of the edge.", "Coordinates of k are in the reciprocal axes of the conventional cell.", "The remaining notes are on the crystal's structure and ground state.", "The gap in r²SCAN is typically 20 to 30% too narrow, by our tests."], "caution": "Some of these results are doubtful; see the notes after them.", "values": {"electron_mass_mₑ": 0.49, "electron_masses_by_direction_mₑ": {"in the ab plane": 0.52, "along c": 0.43}, "electron_density_of_states_mass_mₑ": 0.48, "effective_density_of_conduction_states_at_300_K_per_cm3": 8.4e+18, "conduction_bottom_at": "Γ", "distance_to_the_next_conduction_band_eV": 1.79, "hole_mass_mₑ": 4.2, "hole_masses_by_direction_mₑ": {"in the ab plane": 4.4, "along c": 3.8}, "hole_density_of_states_mass_mₑ": 13, "effective_density_of_valence_states_at_300_K_per_cm3": 1.1e+21, "valence_top_at": "zone-boundary point k = (0, 0.5, 1)", "distance_to_the_next_valence_band_eV": 0.02}, "structure": {"cell": {"a": 5.532, "c": 14.169}, "sites": [["Y", "3a", 0, 0, 0], ["Y", "3a", 0, 0, 0.5001], ["Mg", "3a", 0, 0, 0.2222], ["Sn", "3a", 0, 0, 0.7188], ["O", "9b", 0.0628, 0.3497, 0.7886], ["O", "9b", 0.0645, 0.7068, 0.2894]], "relaxed_in": "r²SCAN", "starting_structure": "a calculated one from the Alexandria database"}, "ground_state": {"method": "r²SCAN", "program": "dft", "energy_above_hull_meV_per_atom": 67, "magnetic_order": "none"}, "notes_on_the_results": {"notes": ["HSE06 puts the valence top at zone-boundary point k = (0.5, 0, 0.5), so the holes' masses may differ from these."]}, "run_times": {"this_property": ["r²SCAN single point with band energies (10 atoms, 4×4×4 k-mesh, bands at 74 k-points): 12 s on 4 vCPUs (AMD EPYC).", "r²SCAN single point with band energies, 4 runs (10 atoms, 4×4×4 k-mesh): from 9 s (bands at 305 k-points) to 30 s (bands at 269 k-points) on 16 vCPUs, summing to 64 s.", "BoltzTraP2, band interpolation and Boltzmann transport (10 atoms, 6 bands, 608 irreducible k-points): 10 s on 4 vCPUs (AMD EPYC).", "Together these used 19 vCPU-minutes."]}}